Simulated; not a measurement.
{"formula": "CaSiO3", "space_group": "C2/c", "property": "spin–orbit splittings at the band edges", "method": {"name": "r²SCAN with spin–orbit coupling", "program": "dft", "known_error": "In our tests on 11 semiconductors with no atom heavier than tellurium, r²SCAN's split-off energies were typically 5% under the measured ones (in Carrier and Wei, arXiv:cond-mat/0403409), while its gaps are usually too narrow, and its spin splittings have had only one test against measurement (Sakano et al., arXiv:1205.3005)."}, "notes": ["The bands, and so the gap, were made self-consistent with spin–orbit coupling, with no atom moved.", "The crystal has an inversion, which with time reversal keeps every level twofold, so no band's spins are split.", "The remaining notes are on the crystal's structure and ground state.", "A real form can lie above another if it is made at high pressure or temperature. DFT can also misrank two forms, as r²SCAN puts rutile above anatase, and hcp Co above bcc.", "The gap in r²SCAN is typically 20 to 30% too narrow, by our tests."], "caution": "The crystal's structure or ground state is in some doubt; see the notes after the results.", "structure": {"cell": {"a": 6.826, "b": 11.846, "c": 19.59, "beta": 90.65}, "sites": [["Ca", "4a", 0, 0, 0], ["Ca", "4e", 0, 0.0045, 0.25], ["Ca", "4e", 0, 0.3288, 0.25], ["Ca", "4e", 0, 0.6578, 0.25], ["Ca", "8f", 0.0111, 0.3355, 0.5004], ["Si", "8f", 0.0933, 0.1703, 0.6279], ["Si", "8f", 0.2016, 0.2027, 0.1222], ["Si", "8f", 0.2066, 0.4615, 0.1249], ["O", "8f", 0.0517, 0.0574, 0.8739], ["O", "8f", 0.0561, 0.2815, 0.8748], ["O", "8f", 0.1096, 0.3327, 0.1237], ["O", "8f", 0.1452, 0.1491, 0.1936], ["O", "8f", 0.1523, 0.1546, 0.0479], ["O", "8f", 0.1547, 0.4876, 0.6974], ["O", "8f", 0.1581, 0.4849, 0.5524], ["O", "8f", 0.1911, 0.1721, 0.7022], ["O", "8f", 0.2009, 0.1703, 0.5565]], "relaxed_in": "r²SCAN", "starting_structure": "a measured one from the Crystallography Open Database"}, "values": {"r²SCAN_gap_without_the_coupling_eV": 5.45, "r²SCAN_gap_with_the_coupling_eV": 5.45, "valence_top_at": "Γ", "conduction_bottom_at": "Γ", "valence_spin_splitting_meV": 0, "valence_spin_splitting_coefficient_α_eV_Å": 0, "conduction_spin_splitting_meV": 0, "conduction_spin_splitting_coefficient_α_eV_Å": 0}, "ground_state": {"method": "r²SCAN", "program": "dft", "energy_above_hull_meV_per_atom": 17, "magnetic_order": "none"}, "notes_on_the_results": {"notes": ["Without the coupling, neither edge is a threefold level that lies clear of the other bands, so no split-off energy is given.", "The remaining notes are on the crystal's structure and ground state.", "The crystal lies 17 meV per atom above another structure of this formula, a measured one (COD 9005777) in space group P-1."]}, "run_times": {"this_property": ["r²SCAN+SOC single point with band energies (60 atoms, 12 k-points, with a search for the band edges over many further k-points): 77 s on 16 vCPUs (AMD EPYC)."]}}